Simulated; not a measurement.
{"property": "adsorption energy beyond DFT", "adsorbate": "SiMe3(OMe)", "adsorbate_name": "methoxytrimethylsilane", "adsorbate_formula": "C4H12OSi", "surface": "bare monoclinic HfO₂(-111)", "series": ["Adsorption of trimethylsilyl compounds, Me3SiX, on bare monoclinic HfO₂(-111), changing the group X", "Adsorption of SiMe3(OMe) on bare oxides, changing the oxide", "Adsorption of SiMe3(OMe) on monoclinic HfO₂(-111), changing how the surface is ended"], "definition": "The energy of the slab with one adsorbate, less those of the relaxed clean slab and the free adsorbate, so that a negative one means binding. It has no zero-point, thermal or spin–orbit term.", "slab": "The slab was cut from the bulk crystal, with 3 trilayers, of which the lowest is held. Its back is bare and relaxed. Its cell has 72 O and 36 Hf, and one adsorbate on one side, which is 0.76 per nm².", "structures": "A value beyond DFT is from single points on r²SCAN+rVV10's lattice and structures, and not at its own minimum. The structure with the adsorbate is the lowest found in which it stays whole, from poses that learned potentials proposed. Its O is bonded to 1 Hf of the surface.", "methods": {"RPA": "Exact exchange and the RPA's correlation on PBEsol's orbitals, with PAW, cutoffs of 570 eV for the orbitals and 200 eV for the response, and the DFT code's own corrections for that cutoff and for the mesh. It takes the whole slab, without spin, in a cell 24 Å high, with the Γ point, and the free adsorbate in a box. rSE adds renormalised single excitations.", "the functionals": "Plane-wave PAW DFT, with a dipole correction and Gaussian smearing of 0.01 eV, extrapolated to none. r²SCAN+rVV10 relaxed the slabs at a cutoff of 570 eV with the Γ point. rev-vdW-DF2, RPBE-D3, HSE06-D3 and ωB97M-V are self-consistent single points on those structures, at 510 eV (570 for ωB97M-V). D3 is the dftd3 library's, with zero damping for RPBE and Becke–Johnson damping for HSE06. The free adsorbate is in a box, at Γ, relaxed from a conformer that the learned potential OrbMol chose. The DFT code's cutoffs are the middle of a smooth edge, and its single points have its search for lower electronic states. The slab's runs have no spin, and that with the adsorbate was tested for a magnetic state."}, "known_errors": {"beyond DFT": "This sort of face and adsorbate is unchecked against measurements. Against 13 measured energies of small molecules on bare TiO₂, RPA+rSE erred by 0.23 eV (29%) on average, nearly all by binding too strongly, which missed our marks; RPA erred by 0.06 eV (8%) on average, which met our marks; r²SCAN+rVV10 erred by 0.14 eV (18%) in the same cases. rSE can overshoot in bonds to a metal with an empty d shell. In 76 adsorptions on covalent faces, mostly weak ones (with a median of 0.4 eV), correcting a cluster to CCSD(T) moved RPA+rSE by 0.03 eV (6%) on average, and the RPA alone lay 0.09 eV (17%) from the result. In tests of convergence alone, a finer mesh or a higher response cutoff moved the RPA by 0.01 eV (1%) on average.", "the functionals": "Against 25 measured energies of small molecules on bare MgO, TiO₂ and ZnO, r²SCAN+rVV10 passed our check. It missed them by 0.12 eV on average (20% of their mean), always binding too strongly, and changes between like cases by 0.08 eV (23%). The other methods' errors in the energies were 9% in rev-vdW-DF2, 17% in RPBE-D3, 24% in HSE06-D3 and 19% in ωB97M-V. None of those adsorbates had Si, so this case counts as unchecked. In 76 adsorptions of molecules on silicon and, less often, its oxide and nitride, mostly weak ones, the mean differences from our values corrected to CCSD(T) were 8% (0.05 eV) for r²SCAN+rVV10, 10% for rev-vdW-DF2, 12% for ωB97M-V, 15% for RPBE-D3 and 17% for HSE06-D3. In 70 random cases, two searches that were at least as thorough as this one differed by over 0.05 eV in five (by up to 1.2 eV, or about 50%), and in a sixth only one of them found a minimum with the molecule whole. So a lower structure is missed in a few per cent or more. In 25 cases, 1.3 to 2 times the area moved the energy by 0.02 eV on average (1%), and 0.19 at most. In 27 cases on nine crystalline faces, a slab half as thick again moved it by 0.01 eV on average (1%) and 0.08 at most, but on rutile TiO₂(110) the thickness moved it by up to 0.3 eV (12%)."}, "adsorption_energy_eV": {"RPA+rSE": -1.41, "RPA": -1.16, "r²SCAN+rVV10": -1.38, "rev-vdW-DF2": -1.13, "RPBE-D3": -1.09, "HSE06-D3": -1.46, "ωB97M-V": -1.48}, "agreement": "All the methods agree on the sign.", "parts_of_RPA+rSE_eV": {"without_correlation": 0.24, "RPA_correlation": -1.4, "single_excitations": -0.25}, "structure": {"about": "In Å, from the slab's nearest atom, with z along the outward normal.", "cell_ang": [[11.87, 0.0, 0.0], [-4.945, 11.033, 0.0], [0.0, 0.0, 30.0]], "adsorbate": ["Si 1.39 -0.01 3.49", "C 2.90 -0.68 2.64", "H 3.71 -0.86 3.36", "H 3.28 0.06 1.92", "H 2.68 -1.64 2.17", "C 1.68 1.69 4.16", "H 0.81 2.09 4.67", "H 2.51 1.69 4.87", "H 1.95 2.36 3.33", "C 0.87 -1.23 4.80", "H 1.74 -1.45 5.43", "H 0.55 -2.17 4.35", "H 0.08 -0.87 5.45", "C -1.15 0.44 2.87", "O 0.15 0.08 2.33", "H -1.31 -0.07 3.82", "H -1.93 0.12 2.18", "H -1.19 1.52 3.01"], "nearest_atoms_of_the_slab": ["Hf 0.00 0.00 0.00", "O 2.12 3.04 1.05", "O -1.22 -1.61 0.58", "O 2.00 0.59 -0.16", "O 1.22 -1.75 0.09", "O -4.11 -0.62 1.05", "Hf 3.15 -1.21 -0.39", "O -0.61 2.15 0.50", "O 5.06 -1.63 0.46", "O 5.06 2.14 0.61", "O -2.01 0.47 -0.84", "O 1.48 -4.27 1.06", "Hf 3.21 2.25 -0.40", "O 4.37 0.35 -1.09", "Hf -3.04 -1.45 -0.40", "Hf 6.24 0.25 0.14", "Hf -2.46 2.49 -0.40", "O 3.56 -3.21 -0.89", "O -4.37 1.94 0.14", "Hf 0.61 3.94 0.13", "Hf -0.05 -3.43 0.13"]}, "run_times": ["the RPA on PBEsol's orbitals, in the DFT code, 2 runs (108 to 126 atoms): 78 to 86 s each on one H100.", "the RPA on PBEsol's orbitals, for the free adsorbate, in the DFT code (18 atoms): 50 s on one H100."]}